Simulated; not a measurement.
{"formula": "Mg3Cu4Ge2", "space_group": "P-62m", "property": "orbital make-up of the electronic states", "method": {"name": "r²SCAN, with Löwdin's projections of the states", "program": "our DFT code", "known_error": "In our tests on 61 crystals, our DFT code and VASP agreed within 0.05 eV on a centre and 1 point on a share nine times in ten, but another choice of orbitals often changes a share by 10 to 60% of itself, and typically moves a centre by 0.1 eV, or by 0.3 for an early metal's d and 0.7 for a metal's p."}, "notes": ["Our DFT code projects the states on free atoms' orbitals, made orthogonal by Löwdin's method, and our own script averages over energy, so counts and shares are approximate.", "A shell's centre is the mean energy of the middle 80% of its filled states, over all its element's atoms, and its marks are the means around their 10% and 90% points. Its count includes its share of the bonds, so a formally empty shell has one too.", "Energies are from the Fermi level, and states are counted down to −12 eV, or −17 for Ge 4s and Ge 4p. A shell may have gaps between its marks, so its centre is a mean and needn't be a level. Weight in a distant band can pull a mark far out, and the centre too.", "Densities of states are of both spins, and are converged to about 5%, except beside narrow peaks and in dips. Those at the Fermi level are averaged over about 0.1 eV, so beside a steep edge they take in its tail.", "The rest of the states lies in shells that aren't named, such as most elements' outer s, or in no orbital, as between the atoms. Most metals' empty p shells aren't projected on, so their neighbours' counts and shares take in part of that weight."], "values": {"filled_shells": {"Cu 3d": {"electrons_per_atom": 9.8, "centre_eV": -3.16, "lower_mark_eV": -4.3, "upper_mark_eV": -2.1}, "Ge 4s": {"electrons_per_atom": 1.7, "centre_eV": -8.69, "lower_mark_eV": -10.5, "upper_mark_eV": -3.0}, "Ge 4p": {"electrons_per_atom": 3.9, "centre_eV": -3.0, "lower_mark_eV": -5.7, "upper_mark_eV": -0.5}}, "states_at_the_fermi_level_per_eV_per_atom": 0.36, "mean_states_per_eV_per_atom_in_ranges_from_the_fermi_level": {"−1.5 to 0 eV": 0.4, "−0.3 to 0 eV": 0.38, "0 to 0.3 eV": 0.3, "0 to 1.5 eV": 0.26}, "shares_at_the_fermi_level_percent": {"Ge 4p": 49, "Cu 3d": 15, "Ge 4s": 2, "the rest": 35}, "states_at_the_fermi_level_per_eV_per_atom_of_its_element": {"Cu 3d": 0.12, "Ge 4s": 0.028, "Ge 4p": 0.78}}, "structure": {"cell": {"a": 6.302, "c": 4.045}, "sites": [["Mg", "3f", 0.4178, 0, 0], ["Cu", "1a", 0, 0, 0], ["Cu", "3g", 0.7677, 0, 0.5], ["Ge", "2d", "1/3", "2/3", 0.5]], "relaxed_in": "r²SCAN", "starting_structure": "a calculated one from the Alexandria database"}, "ground_state": {"method": "r²SCAN", "program": "our DFT code", "energy_above_hull_meV_per_atom": 99, "magnetic_order": "none"}, "notes_on_the_results": {"notes": ["Within 1.5 eV of the Fermi level the density of states, per eV and atom and averaged over about 0.1 eV, is highest (0.47) at the lower end of that range. Within 1.5 eV of the Fermi level it is lowest (0.22) at +0.75 eV."]}, "run_times": {"this_property": ["Our DFT code, r²SCAN single point with density of states (9 atoms, 441 k-points, 2,304-point k-mesh for the density of states): 63 s on 4 vCPUs (AMD EPYC)."]}}